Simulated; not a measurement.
{"formula": "AgBi2CuSe4", "space_group": "Pmn2_1", "property": "refractive index and optical absorption", "method": {"name": "r²SCAN+rVV10 by independent particles, moved to HSE06's gap, without excitons, local fields, phonons or spin–orbit coupling", "program": "dft", "known_error": "In our tests on 54 crystals with direct gaps over 1.2 eV, it missed the refractive index measured below the gap by 3% on average, while Abbe numbers were about a quarter too high, and absorption near the edge was often only half the measured."}, "notes": ["If p, d or f levels of Bi form a band edge, spin–orbit coupling mixes them, which can brighten a weak or forbidden transition, though not one that parity forbids, and can shrink the spread between polarisations.", "The onsets share the error of HSE06's gap. In our tests on 56 compounds of Tl, Pb or Bi, HSE06 without spin–orbit coupling missed the measured gap by 0.5 eV on average, and was usually too wide.", "Coordinates of k are in the reciprocal axes of the conventional cell.", "The remaining notes are on the crystal's structure and ground state.", "The ground state's band edges weren't searched for again with spin–orbit coupling, so its gap with that may be too wide. The ground state's two gaps alone don't show whether spin–orbit coupling has inverted the bands.", "r²SCAN+rVV10 puts Cu's and Ag's filled d levels too high, so such a compound's gap is typically 0.6 to 1.1 eV too narrow, and can close.", "With spin–orbit coupling a gap in r²SCAN+rVV10 is usually too narrow, unless the bands are inverted, so it needn't be nearer the real one than the gap without."], "caution": "Some of these results are doubtful; see the notes after them.", "structure": {"cell": {"a": 8.452, "b": 8.398, "c": 6.45}, "sites": [["Ag", "2a", 0, 0.1704, 0], ["Bi", "4b", 0.2418, 0.3193, 0.4655], ["Cu", "2a", 0, 0.8197, 0.4963], ["Se", "2a", 0, 0.0977, 0.3972], ["Se", "2a", 0, 0.8661, 0.8621], ["Se", "4b", 0.2363, 0.6867, 0.3844]], "relaxed_in": "r²SCAN+rVV10", "starting_structure": "a calculated one from the Alexandria database"}, "values": {"refractive_index_at_long_wavelengths": 3.33, "electronic_permittivity": 11.1, "refractive_index_at_589_nm": 4.08, "refractive_index_at_589_nm_by_polarisation": {"along a": 3.83, "along b": 4.19, "along c": 4.23}, "birefringence_at_long_wavelengths": 0.373, "birefringence_at_589_nm": 0.4, "abbe_number": null, "onset_of_direct_absorption_at_1_per_μm_eV": 1.27, "onset_above_band_gap_eV": 0.27, "onset_of_direct_absorption_at_10_per_μm_eV": 1.57, "direct_absorption_at_589_nm_per_μm": 27, "efficiency_of_an_ideal_solar_cell_0.5_μm_thick_by_direct_absorption_percent": 23.8}, "ground_state": {"method": "r²SCAN+rVV10", "program": "dft", "energy_above_hull_meV_per_atom": 136, "magnetic_order": "none"}, "notes_on_the_results": {"notes": ["Every transition is moved up by 0.38 eV, which makes the least direct gap 1.25 eV, as in HSE06. The band gap in HSE06 is 1.00 eV, and without phonons nothing is absorbed between the two.", "The transition across r²SCAN+rVV10's least direct gap, at the zone-boundary point k = (0, 0.5, 0), is weak: its Kane energy 2|p|²/m is 0.09 eV, as a mean over polarisations (0.27 along a, 0.00 along b and 0.00 along c). The first transition at that point whose mean Kane energy is 1 eV or more lies 1.09 eV higher.", "Some polarisation reaches 1 per μm at 1.26 eV, and at 1.37 eV all of them do, a spread of 0.11 eV. By axis, it is first reached at 1.28 eV along a, 1.26 eV along b and 1.37 eV along c.", "Up to 8 eV, the mean ε₂, smoothed by 0.1 eV, has peaks of 12 at 3.0 eV and 8.9 at 4.7 eV.", "Light of 589 nm lies above the direct gap, so the index there is the real part of a complex one, which we haven't tested and which can change fast with the wavelength. The mean index doesn't rise from 656 nm to 486, where it is 3.97 and 3.60, so it has no Abbe number.", "Sunlight (AM1.5G) offers 48.3 mA/cm² above the band gap of 1.00 eV, of which a film 500 nm thick on a mirror, with no reflection at its front, absorbs 36.9 by direct transitions. With only the radiative loss of a perfect absorber with that gap, a film's efficiency would be 23.8%.", "Spin–orbit coupling, which is left out, narrows the least direct gap by 0.27 eV, and may move the onsets by as much. A solar cell's efficiency could be far from this one."]}, "run_times": {"this_property": ["HSE06 single point with band energies (16 atoms, 54 k-points, bands at 8 k-points): 62 s on 32 vCPUs (Intel Xeon).", "HSE06 single point (16 atoms, 54 k-points): 98 s on 32 vCPUs (Intel Xeon).", "r²SCAN+rVV10 single point with independent-particle optics (16 atoms, 72 k-points, 36-point k-mesh for the optics, 213 bands, k·p interpolation between the k-points): 3.2 min on 4 vCPUs (Intel Xeon).", "r²SCAN+rVV10 single point with independent-particle optics (16 atoms, 72 k-points, 1 k-point for the optics, 26 empty bands): 2.2 min on 4 vCPUs (Intel Xeon).", "Together these used 1.8 vCPU-hours."]}}